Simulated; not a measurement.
{"formula": "Sr2GaAlSe5", "space_group": "Cmc2_1", "property": "point defect", "of": {"defect": "Ga on Al's site"}, "method": {"name": "r²SCAN+rVV10 supercell at one k-point, searched from several starting structures in PBEsol, corrected for its size, and set against HSE06's band edges", "program": "VASP 6.6.1, with our DFT code for the band edges and the permittivity, and pydefect 0.10.1 for the correction", "known_error": "This sort of defect wasn't checked systematically, but donors' levels deeper than 0.1 eV were 0.4 eV from measured ones on average, and anion vacancies' 0.6 eV, and localised holes were up to 0.8 eV too deep; formation energies were 0.5 eV off for Schottky and Frenkel pairs, nearly all in halides, and a like calculation of neutral oxygen vacancies was 0.8 eV off."}, "notes": ["Charges from +2 to −2 were calculated, in a supercell of 54 atoms whose images lie 11.0 Å apart. There, at one mean-value k-point, away from Γ, VASP relaxed 18 defect structures with PBEsol, and then, with r²SCAN+rVV10, the best at each charge that the defect held. A relaxation stops, often at its first step in the second functional, once it is predicted to gain under 4 meV more in the first or 8 meV in the second, and that gain is counted. One that runs out of steps may have up to 50 meV left. The size correction (after Kumagai and Oba) uses a static permittivity of 12.5 to 16.3 by axis.", "An electron that might trap itself beside it wasn't sought. Only the nearest neighbours are listed, so longer bonds may be left out.", "The remaining notes are on the crystal's structure and ground state.", "The gap in r²SCAN+rVV10 is typically 20 to 30% too narrow, by our tests."], "caution": "Some of these results are doubtful; see the notes after them.", "structure": {"cell": {"a": 3.889, "b": 18.713, "c": 12.404}, "sites": [["Sr", "4a", 0, 0.1156, 0], ["Sr", "4a", 0, 0.1231, 0.3794], ["Ga", "4a", 0, 0.4371, 0.2329], ["Al", "4a", 0, 0.2265, 0.6575], ["Se", "4a", 0, 0.0429, 0.6222], ["Se", "4a", 0, 0.2835, 0.0216], ["Se", "4a", 0, 0.3114, 0.2926], ["Se", "4a", 0, 0.3525, 0.687], ["Se", "4a", 0, 0.4956, 0.4007]], "relaxed_in": "r²SCAN+rVV10", "starting_structure": "a calculated one from the Alexandria database"}, "values": {"host_band_gap_eV": 2.27, "stable_charges": [1, 0, -1], "transition_levels": [{"charges": "+1/0", "above_valence_band_eV": 0.23, "below_conduction_band_eV": 2.04, "kind": "hole localised at the defect"}, {"charges": "0/-1", "above_valence_band_eV": 1.96, "below_conduction_band_eV": 0.3}], "formation_energy_with_fermi_level_at_valence_band_top_eV": {"+2": 0.74, "+1": -0.08, "0": 0.15, "-1": 2.12, "-2": 4.43}, "formation_energy_with_fermi_level_in_mid_gap_eV": 0.15, "growth_for_these_energies": {"favours_the_defect": "most", "chemical_potentials_from_elements_at_0_K_eV": {"Ga": -0.19, "Al": -1.0}, "in_equilibrium_with": ["the phases into which the crystal would decompose, in its place", "solid SrAl₂Se₄ from the Materials Project", "solid SrGa₂Se₄ from OQMD"]}, "unpaired_electrons": {"+1": 1, "0": 0, "-1": 1}, "capture_of_a_carrier": {"charge_before": -1, "captures": "hole", "zero_phonon_line_eV": 1.96, "relaxation_energy_eV": 0.51, "mean_phonon_energy_meV": 20, "huang_rhys_factor": 26.2, "classical_barrier_to_nonradiative_capture_eV": 1.04, "emission_peak_if_radiative_eV": 1.45, "emission_width_at_300_K_eV": 0.39}}, "ground_state": {"method": "r²SCAN+rVV10", "program": "our DFT code", "energy_above_hull_meV_per_atom": 67, "magnetic_order": "none"}, "notes_on_the_results": {"notes": ["Aligned by the mean electrostatic potential, HSE06's valence-band top lies 0.32 eV below r²SCAN+rVV10's, and its conduction-band bottom 0.17 eV above r²SCAN+rVV10's, whose gap is 1.77 eV with the supercell's settings. Unless it is said below, a deep level stays put while those edges move, so its depth changes by that edge's shift.", "At the level (+1/0) the hole is localised on a pair of Se that were 3.42 Å apart. Its energy is taken from the orbital that it empties, in the distorted cell with that orbital filled, since r²SCAN would spread it out, and moves with the valence-band top from r²SCAN to HSE06.", "At a charge of 0, it has 5 Se at 2.39 to 2.71 Å, where Al had 5 Se at 2.39 to 2.66 Å. At a charge of −1, with one unpaired electron and 46% of the atoms' spin on one Ga, it has 5 Se at 2.49 to 2.88 Å, where Al had 5 Se at 2.39 to 2.66 Å. At a charge of +1 the defect has the localised hole. It is shared by two Se, which close from 3.42 to 3.13 Å and hold 49% and 28% of its orbital.", "These energies put the crystal 67 meV per atom above its competing phases of other formulas, so it is taken as level with them, which narrows the chemical potentials' range or fixes them.", "At a charge of −1 the defect can capture a hole from the valence-band top, which frees 1.96 eV. The atoms then move, by 3.7 amu^½ Å in mass-weighted distance, and give 0.51 eV to phonons, so the emission peaks at 1.45 eV. Of that relaxation, 0.16 eV is the correction for the cell's size, mostly for the ions' polarisation beyond it. The motion and its forces are only those within the cell. By the forces that set off that motion, the phonons' mean energy is 20 meV, and so the Huang–Rhys factor is 26. That makes the band 0.23 eV wide at half its height in the cold, and 0.39 eV at 300 K. The two states' parabolas cross 1.0 eV up, which is the classical barrier to capture without light. Any error in HSE06's gap passes into these energies. Stiff modes rule the phonons' mean energy, so the Huang–Rhys factor is a lower bound. In our tests in GaN, this method's emission peaks were 0.15 to 0.9 eV too low.", "With the Fermi level less than 0.08 eV above the valence-band top, or less than 0.15 eV below the conduction-band bottom, its energy is below zero, so it would form until it had pushed the Fermi level back. No growth is in equilibrium with so unstable a crystal. Its own atoms' chemical potentials are on average 0.07 eV higher than those that are used, and one element's may be many times that, which would shift the formation energies, but not the levels."]}, "run_times": {"this_property": ["Our DFT code, r²SCAN single point, 2 runs (18 atoms): 13 s (20 k-points) and 39 s (80 k-points) on 4 vCPUs (AMD EPYC).", "Our DFT code, r²SCAN single point with band energies (18 atoms, 20 k-points, bands at 48 k-points): 17 s on 16 vCPUs (AMD EPYC).", "Our DFT code, r²SCAN single point with band energies, 2 runs (18 atoms): 20 s (20 k-points, bands at 8 k-points) and 31 s (81 k-points, bands at 4 k-points) on 4 vCPUs (AMD EPYC).", "Our DFT code, HSE06 single point with band energies (18 atoms, 20 k-points, bands at 1 k-point): 3.3 min on 16 vCPUs (AMD EPYC).", "Our DFT code, r²SCAN DFPT Γ-point phonons, permittivity and Born charges with their ground state (18 atoms, 40 k-points, further k-points of its own for the field's response): 2.8 min on 16 vCPUs (AMD EPYC).", "pydefect, finite-size charge corrections, 24 runs: 2 to 6 s each on 4 vCPUs, summing to 73 s.", "Its runs, timed or not, include those on the perfect crystal, and any on an element, but not those behind its hull of competing phases."]}}